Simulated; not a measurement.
{"formula": "Fe2MnGa", "space_group": "I4/mmm", "property": "surface energy and work function", "of": {"face": "(1 0 1)", "terminations": ["half a plane of Fe, with Mn at 0.82 Å beneath it as cut", "half a plane of Fe, with Ga at 0.83 Å beneath it as cut"]}, "method": {"name": "r²SCAN on a slab", "program": "dft", "known_error": "In our r²SCAN tests on four faces of Fe and Ni, work functions were 0.25 to 1.0 eV too low, and Fe's mean surface energy matched measurement; other magnets' are untested."}, "notes": ["The slab was started in the crystal's magnetic order, and no other was tried at the face.", "The surface stress is rough: in our test on one face of a metal, it went from 0.8 to 1.9 N/m with the mesh and the thickness.", "The moments are sizes, for each element's outermost atoms, however deep those lie. Each is within a sphere whose radius is about 0.4 of its atom's shortest bond, so a change in that bond at the face changes the value by that alone.", "The cut leaves half of one plane on each side, and a face that ends in a whole plane can have very different values.", "The cut breaks 19.3 Fe–Ga (2.64 to 2.66 Å), 19.3 Fe–Mn (2.65 to 2.66 Å), 12.9 Fe–Fe (2.57 Å) and 12.9 Mn–Ga (2.57 Å) bonds per nm², for the two new faces together.", "The slab's two sides differ, so its energy and stress are their means, and any pair of numbers is in the order of the terminations.", "The slab is bare and stoichiometric. A learned potential (PET-OMat) chose its cut and starting positions, from which r²SCAN relaxed it, with its middle held. A reconstruction may have been missed, and no other thickness was tried.", "The remaining notes are on the crystal's structure and ground state.", "r²SCAN puts the magnetic metals Cr, Fe and Co too low in energy beside many of their compounds, so one that has been made can seem unstable, most of all where that element is among its competing phases.", "r²SCAN can give a metal moments that are too large, or that the real one lacks, and can choose the wrong order."], "caution": "The crystal's structure or ground state is in some doubt; see the notes after the results.", "structure": {"cell": {"a": 3.628, "c": 7.751}, "sites": [["Fe", "4d", 0, 0.5, 0.25], ["Mn", "2a", 0, 0, 0], ["Ga", "2b", 0, 0, 0.5]], "relaxed_in": "r²SCAN", "starting_structure": "a calculated one from the Materials Project", "slab": {"atoms": 32, "thickness_A": 13.1, "surface_cell": {"a": 3.63, "b": 8.56, "gamma": 90.0}}}, "values": {"mean_surface_energy_J_per_m2": 2.01, "work_function_eV": [3.79, 4.05], "mean_tensile_surface_stress_averaged_over_directions_N_per_m": 1.8, "outer_atoms_move_out_from_slab_middle_A": [{"Fe": -0.18}, {"Fe": -0.24}], "moment_within_spheres_of_topmost_atoms_μB": [{"Fe": 2.9, "Mn": 4.09}, {"Fe": 2.83, "Mn": 3.44}], "their_moment_within_spheres_in_the_crystal_μB": [{"Fe": 2.62, "Mn": 3.5}, {"Fe": 2.62, "Mn": 3.5}]}, "ground_state": {"method": "r²SCAN", "program": "dft", "energy_above_hull_meV_per_atom": 88, "magnetic_order": "antiferromagnetic", "kind_of_order_is_decided_in_this_method": false}, "notes_on_the_results": {"notes": ["Another cut of this face gives 2.01 J/m², as the mean of its two sides.", "Another cut of this face gives 1.98 J/m².", "The remaining notes are on the crystal's structure and ground state.", "The crystal's relaxation began in space group Fm-3m with 4 atoms in the primitive cell, and didn't keep that symmetry.", "The magnetic order is undecided, since a start with parallel spins from this structure ends lower.", "Relaxed from the crystal's structure, a start with parallel spins ends as low or lower, so the magnetic order is in doubt."]}, "run_times": {"this_property": ["The learned potential PET-OMat, first guess at the structure, which DFT may not use (8 atoms): 8 s on 4 vCPUs (AMD EPYC).", "The learned potential PET-OMat, screening and relaxations of candidate slabs, 3 runs (at most 96 atoms): from 38 s (1 face) to 3.4 min (13 faces) on 16 vCPUs (AMD EPYC), summing to 4.8 min.", "r²SCAN relaxation in a fixed cell, 5 runs (spin-polarised, cell with vacuum): from 48 s (16 atoms, 100 k-points, 5 steps) to 18 min (64 atoms, 30 k-points, 6 steps) on 16 vCPUs (Intel Xeon), summing to 31 min.", "r²SCAN single point, 9 runs (spin-polarised): from 18 s (8 atoms, 2,025 k-points) to 11 min (64 atoms, 60 k-points, cell with vacuum) on 16 vCPUs (Intel Xeon), summing to 25 min.", "Together these used 16 vCPU-hours.", "These runs were for 5 cuts of its faces together."]}}